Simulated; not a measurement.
{"formula": "Ni5PdPt6", "space_group": "Cmmm", "property": "band gap", "method": {"name": "HSE06, without phonons or spin–orbit coupling", "program": "dft", "known_error": "In our tests HSE06 closed several narrow gaps, of up to 0.3 eV, and an optical one of 0.75 eV. A zero can also be false where the real crystal has a lower symmetry."}, "notes": ["The remaining notes are on the crystal's structure and ground state.", "r²SCAN can give a metal moments that are too large, or that the real one lacks, and can choose the wrong order."], "values": {"band_gap_eV": 0.0}, "structure": {"cell": {"a": 3.833, "b": 11.513, "c": 7.338}, "sites": [["Ni", "2a", 0, 0, 0], ["Ni", "4i", 0, 0.3327, 0], ["Ni", "4j", 0, 0.3303, 0.5], ["Pd", "2d", 0, 0, 0.5], ["Pt", "4l", 0, 0.5, 0.2371], ["Pt", "8n", 0, 0.1684, 0.2427]], "relaxed_in": "r²SCAN", "starting_structure": "a calculated one from the Alexandria database"}, "ground_state": {"method": "r²SCAN", "program": "dft", "energy_above_hull_meV_per_atom": 17, "band_gap_eV": 0.0, "band_gap_with_spin_orbit_eV": 0.0, "magnetic_order": "ferromagnetic"}, "notes_on_the_results": {"notes": ["Neither spin has a gap at the Fermi level in HSE06."]}, "run_times": {"this_property": ["HSE06 single point with band energies (12 atoms, 96 k-points, bands at 10 k-points, spin-polarised): 7.2 min on 16 vCPUs (AMD EPYC).", "HSE06 single point (12 atoms, 96 k-points, spin-polarised): 64 s on 16 vCPUs (AMD EPYC).", "Together these used 2.2 vCPU-hours."]}}